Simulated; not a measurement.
{"material": "amorphous As₃₉Te₃₃Se₂₈", "nominal_atomic_percent": {"As": 39.0, "Se": 28.0, "Te": 33.0}, "how_its_cells_were_made": "A learned potential (a NEP) cooled 6 melts of about 100 atoms (starting temperature 1200 K) at 0.7 K/ps, under 0.3 GPa, and another, PET-MAD, annealed them. VASP, in r²SCAN+rVV10 without spin, then relaxed each glass's atoms and volume at 0 K. The melts were cooled under a load, which was chosen to bring six trial glasses near their measured densities. So fast a quench leaves more disorder than a real glass has, and the composition may really crystallise or unmix.", "cell": "Number 3 of 6. One cell's values scatter about the glass's.", "atoms_in_the_cell": {"As": 38, "Se": 27, "Te": 32}, "structure": {"method": "A learned potential's quench, last relaxed in r²SCAN+rVV10 by our DFT code.", "cubic_cell_side_angstrom": 14.39, "positions_angstrom": {"As": [[7.64, 5.2, 5.99], [0.21, 8.04, 12.53], [11.44, 10.5, 1.37], [7.81, 9.1, 2.34], [10.79, 7.18, 6.1], [10.83, 10.11, 5.99], [2.86, 11.42, 5.61], [1.0, 0.67, 1.2], [8.94, 12.69, 12.01], [3.51, 10.11, 11.49], [14.37, 8.14, 2.03], [14.25, 8.02, 5.61], [12.92, 1.88, 5.54], [0.39, 6.39, 3.79], [0.2, 4.27, 1.27], [8.39, 8.27, 9.18], [13.15, 2.52, 2.38], [14.12, 6.8, 10.37], [5.74, 5.67, 3.17], [7.81, 0.03, 0.75], [12.56, 9.29, 3.28], [10.99, 4.67, 0.87], [9.85, 2.01, 11.63], [2.77, 5.11, 11.19], [3.06, 13.84, 6.42], [11.57, 4.06, 9.5], [8.55, 11.09, 5.87], [6.27, 8.08, 7.86], [2.72, 7.19, 3.41], [1.75, 7.73, 7.18], [10.92, 13.44, 7.78], [14.37, 1.08, 8.43], [7.15, 1.55, 4.18], [5.43, 2.0, 2.44], [7.9, 3.76, 0.62], [4.49, 14.11, 3.01], [5.45, 6.69, 10.88], [2.04, 1.72, 9.65]], "Se": [[7.13, 1.9, 13.7], [8.96, 1.0, 2.66], [9.43, 4.87, 13.44], [7.98, 4.84, 3.62], [9.22, 3.61, 9.9], [14.34, 3.11, 7.1], [11.48, 2.31, 0.69], [6.14, 13.89, 5.01], [1.13, 9.97, 11.39], [1.79, 9.42, 3.06], [3.96, 8.33, 9.9], [2.54, 0.39, 4.24], [12.94, 6.46, 6.9], [3.54, 7.27, 5.66], [8.92, 13.42, 6.35], [7.42, 7.58, 5.76], [0.88, 2.59, 14.03], [12.2, 2.41, 11.15], [12.05, 3.66, 4.18], [9.95, 4.96, 6.61], [13.04, 5.52, 14.3], [9.85, 13.78, 14.0], [7.49, 7.89, 11.36], [9.1, 0.08, 10.29], [0.69, 13.74, 6.93], [0.44, 4.55, 10.95], [5.86, 5.82, 8.68]], "Te": [[13.76, 11.25, 0.12], [5.36, 10.7, 6.16], [6.36, 13.13, 12.24], [10.97, 7.19, 3.41], [10.71, 8.49, 14.27], [5.73, 1.66, 8.46], [4.1, 9.12, 13.83], [3.76, 2.96, 12.39], [1.78, 10.36, 7.75], [10.85, 1.63, 7.16], [13.24, 14.05, 14.33], [5.87, 5.4, 0.56], [8.92, 11.34, 3.23], [5.72, 11.74, 8.73], [13.05, 12.97, 10.48], [11.58, 6.37, 10.86], [11.42, 10.18, 8.53], [12.22, 10.71, 11.96], [5.35, 9.78, 2.75], [2.29, 6.64, 13.35], [8.43, 10.9, 9.08], [8.16, 9.95, 14.24], [0.25, 12.3, 2.9], [3.06, 13.84, 0.25], [5.59, 11.54, 0.18], [12.47, 12.16, 5.9], [4.18, 3.66, 4.01], [5.99, 3.2, 10.74], [12.13, 13.39, 3.34], [1.01, 13.68, 11.88], [3.1, 13.75, 10.03], [3.33, 2.65, 7.51]]}}, "density": {"method": "The volume that VASP's r²SCAN+rVV10 gave after the learned potential's quench.", "known_error": "It was about 4% under the measured density in 32 chalcogenide glasses and films.", "g_per_cm3": 5.05}, "thermal_conductivity": {"method": "Calculated by the harmonic theory of Allen and Feldman, in r²SCAN+rVV10 without spin, by our plane-wave PAW DFT code. That relaxed the cell's atoms again at its volume, to 0.003 eV/Å, and found its force constants by perturbation theory, at 300 eV and Γ. They were interpolated to 4×4×4 wavevectors. The long-ranged forces of the Born charges are left out in this cell, where the filled and empty levels at that k-point, which may be a defect's, lie within 0.5 eV, and the levels there are smeared by 0.05 eV. A mode's diffusivity sums its couplings to the others by the heat flux, and we gave that sum's delta function a Gaussian's standard deviation of 0.34 meV, which is four spacings of the lower half of the modes. The modes have Bose–Einstein statistics, and the structure is frozen at every temperature. Anharmonicity, the long free paths of sound waves, any electrons' heat and a film's interfaces are left out.", "known_error": "It usually reads low, and it failed its check on changes. For about 35 chalcogenide glasses and films at room temperature, it gave a median of about 0.75 of the measured value, and 0.6 to 1.15 for eight in ten. Most bulk selenides read about 0.7, as did Ge₂Sb₂Te₅, the best-measured film, while one laboratory's films and two Te-rich glasses mostly read high. It followed the changes among bulk Ge–Ga–Se glasses, but among like tellurides it did worse than assuming none. Other temperatures are unchecked, and many such glasses soften or crystallise below 600 K.", "cautions": ["Some of these results are doubtful; see the notes after them."], "at_300_k_w_per_m_k": 0.133, "along_x_y_and_z_at_300_k_w_per_m_k": [0.154, 0.117, 0.129], "by_temperature_w_per_m_k": {"100 K": 0.124, "150 K": 0.129, "200 K": 0.132, "250 K": 0.133, "300 K": 0.133, "400 K": 0.134, "500 K": 0.134, "600 K": 0.134}, "notes_on_the_results": {"cautions": ["In this cell, some interpolated modes away from Γ are imaginary, and are left out."]}}, "run_times": ["r²SCAN+rVV10 relaxation, perturbation theory and Allen–Feldman sums in our DFT code (97 atoms): 1,025 s on 16 vCPUs (AMD EPYC)."]}